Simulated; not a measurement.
{"material": "amorphous SiO₂/largely crystalline HfO₂ with an oxide layer of 50% Mo and 50% Tm", "family": "dipole layers between amorphous silica and largely crystalline hafnia", "design": {"dopant": "Mo", "codopant": "Tm", "share": 50}, "added_cations_1e14_per_cm2": {"Mo": 3.63, "Tm": 3.63}, "method": "Learned potentials made this structure. NEP89 quenched the two films, and PET-MAD relaxed them, and then, with every mass set to 25 u, melted the middle of the stack at 5000 K, held it at 3200 K for 4.5 ps, cooled it to 1400 K in 9 ps and then to 100 K, and relaxed it. r²SCAN in our DFT code at 500 eV (PAW, Γ point, dipole correction) then relaxed it for up to 12 steps, towards 0.12 eV/Å. Atoms tagged 0 stayed where the potentials put them, and those tagged 2 moved as one body. The undoped stacks' and crystalline oxides' values were calculated beforehand in our DFT code, with the same PAW files. A threshold shift is the vacuum step of a blank, which is the same stack with a layer of HfO₂, less this stack's. The learned potential is poor for open 4f shells, so it melted Lu in place of Tm, and only the DFT relaxation tells the two apart. There Tm is trivalent, with its 4f electrons held in the core, so their levels are left out of the gap.", "check_against_measurements": "This method missed its check: for six elements, differences between mean shifts were 0.32 V off, where 0.25 was allowed and predicting no change gives 0.44. That supports a large change's direction, and not its size. The other quantities are unchecked. No measured shift was compared for Mo. No measured shift was compared for Tm.", "limits": "There is no silicon channel, gate metal or fixed charge, and the layer was put at the interface by hand. The potentials have no explicit long-range electrostatics. PET-MAD's energies favour large dipoles more than r²SCAN's do, so it probably exaggerates differences between layers. The slab's free faces can set its gap. The melt's height is fixed by an assumed volume for each oxide, which the added thickness mostly repeats.", "note": "This is one small glass. Its step scatters from glass to glass by 0.6 to 1.2 V, depending on the layer, so only the mean of many is a prediction. A state's shares are as our DFT code divides it among the atoms, and another division would give other shares.", "caution": "Some of these results are doubtful; see the notes after them.", "zero_of_the_shifts": "The blank only adds HfO₂ to HfO₂, which should shift nothing, yet its vacuum step lies 0.26 ± 0.05 V from that of the stack with no layer, for an unknown cause. So the zero of these shifts is unsure by about that much, and those from the blank were mostly more negative than the measured ones. This layer's mean shift is negative from the blank and positive from the stack with no layer, so the calculation doesn't show which way it moves a threshold.", "threshold_shift_of_all_cells_V": {"mean": -0.023, "standard_error": 0.073, "cells": 126, "mean_from_the_stack_with_no_layer": 0.239}, "r2SCAN": {"vacuum_step_hafnia_less_silica_eV": -2.359, "slab_gap_eV": 2.576, "highest_filled_state_shares": {"O": 0.95, "Si": 0.03, "Hf": 0.0, "Mo": 0.0, "Tm": 0.01}, "lowest_empty_state_shares": {"O": 0.4, "Si": 0.0, "Hf": 0.02, "Mo": 0.56, "Tm": 0.01}, "threshold_shift_V": 0.77, "largest_force_left_eV_per_angstrom": 0.525, "dopants": {"Mo": {"effective_coordination_number": 3.83, "oxygen_bond_angstrom": 1.772, "share_of_its_oxygens_on_Si": 0.06, "share_of_its_oxygens_on_Hf": 0.25}, "Tm": {"effective_coordination_number": 5.73, "oxygen_bond_angstrom": 2.227, "share_of_its_oxygens_on_Si": 0.47, "share_of_its_oxygens_on_Hf": 0.16}}, "Si_O_Si_bridges": 43, "oxygens_on_one_Si": 10, "O_O_bonds": 0}, "structure_from_the_learned_potentials": {"cell_angstrom": [10.5, 10.5, 30.0], "elements": "O Si O O Si O O O O O O O Si Si O O Si Si O O Si O O O O O O Si Si O Si Si O Si Si Si O Si O O O Si Si O O O O O Si Si O O Si Si O O O O O O Si O O O O Si O O O O Si O O O O Hf O O Hf O O O O O O O Hf O O O O O O Hf O O O O Hf O O O Hf Hf O O Hf Hf O O O O O O O O Hf O Hf O Hf Hf O Hf O Hf O Hf O Hf Hf O Hf O O Hf O Hf Hf O O Hf O Hf Mo O Tm O O O O O Tm O Tm O O O O Mo O O O O Mo O O Tm Mo O", "tags": "11101010001001110000010010011111101100010101111100010010000101001011001012222211221111222121212211221211112221111112122212222121211121212221121111111111111111111111111111", "positions_angstrom": [[2.608, 5.123, 10.182], [1.581, 7.81, 11.672], [10.46, 2.062, 10.126], [10.174, 3.996, 5.221], [5.234, 9.286, 16.484], [6.128, 1.006, 5.698], [5.901, 1.329, 10.328], [4.032, 7.667, 8.322], [0.287, 7.834, 7.536], [8.171, 8.088, 7.886], [1.505, 1.026, 12.041], [9.475, 1.37, 5.612], [5.433, 10.312, 6.593], [3.49, 3.918, 9.527], [9.66, 8.545, 9.894], [8.419, 9.779, 12.004], [9.619, 8.668, 8.286], [2.504, 10.096, 6.854], [2.319, 4.42, 5.599], [2.261, 8.677, 6.052], [0.765, 8.012, 5.992], [6.796, 7.129, 9.867], [1.303, 0.606, 6.481], [10.314, 9.224, 5.381], [6.592, 5.274, 11.681], [5.412, 8.695, 6.275], [7.575, 3.194, 5.522], [1.141, 4.975, 10.875], [4.462, 8.744, 11.952], [8.373, 7.198, 11.886], [6.843, 6.813, 11.446], [8.839, 2.133, 10.425], [10.429, 4.689, 9.813], [4.936, 7.294, 7.018], [6.347, 3.805, 11.049], [1.374, 2.253, 10.984], [6.409, 2.52, 7.825], [6.594, 1.3, 8.886], [6.242, 6.45, 7.465], [2.643, 2.548, 9.953], [8.523, 5.543, 8.444], [9.217, 8.508, 11.453], [10.264, 0.127, 6.265], [8.185, 1.142, 9.311], [1.17, 3.655, 11.817], [2.933, 8.291, 12.504], [5.023, 3.944, 10.074], [3.768, 2.403, 13.632], [9.132, 2.937, 5.929], [0.816, 5.0, 5.853], [6.099, 10.469, 8.076], [1.97, 7.984, 10.115], [6.217, 2.586, 6.2], [9.75, 4.507, 8.318], [7.529, 3.93, 16.778], [9.269, 3.171, 7.533], [0.504, 5.069, 7.451], [4.152, 6.164, 6.141], [0.719, 6.55, 5.288], [7.8, 3.443, 10.318], [3.755, 4.588, 6.372], [6.093, 2.905, 12.367], [2.544, 9.824, 8.446], [3.454, 4.271, 7.936], [0.251, 8.69, 12.158], [7.463, 6.754, 8.458], [5.592, 0.106, 17.465], [4.857, 10.116, 12.698], [3.888, 0.28, 6.452], [4.923, 3.544, 5.873], [3.21, 8.635, 9.3], [9.679, 10.195, 7.728], [1.318, 0.61, 20.885], [2.706, 2.393, 22.759], [10.48, 2.385, 22.954], [4.11, 7.635, 23.25], [2.738, 0.636, 24.71], [7.99, 0.637, 24.711], [10.421, 4.048, 19.405], [6.552, 7.835, 20.368], [10.474, 5.882, 22.958], [7.984, 4.136, 24.725], [1.301, 4.134, 20.932], [6.265, 2.455, 18.927], [1.262, 7.676, 20.913], [5.042, 2.957, 16.104], [9.357, 4.132, 23.25], [2.734, 4.134, 24.72], [0.3, 0.63, 24.769], [1.25, 10.304, 14.593], [2.698, 5.879, 22.762], [8.727, 6.152, 15.62], [7.948, 5.879, 22.764], [7.61, 5.87, 20.561], [7.957, 2.395, 22.764], [10.481, 9.38, 22.951], [4.922, 7.968, 17.348], [3.793, 7.545, 21.07], [1.448, 2.384, 24.342], [7.987, 7.633, 24.715], [3.843, 4.102, 21.128], [5.546, 7.639, 24.779], [5.018, 4.099, 19.495], [10.405, 0.647, 19.403], [6.563, 0.496, 20.495], [9.052, 4.235, 20.974], [4.11, 4.136, 23.249], [6.699, 2.388, 24.346], [5.227, 9.384, 22.958], [3.836, 0.708, 21.117], [9.064, 0.714, 21.136], [3.637, 5.743, 19.128], [6.622, 1.691, 14.505], [10.052, 1.867, 14.74], [9.261, 9.501, 14.67], [0.296, 7.633, 24.774], [4.86, 7.406, 19.227], [5.55, 0.636, 24.772], [9.362, 7.631, 23.247], [5.543, 4.136, 24.778], [7.778, 9.397, 20.735], [4.116, 0.638, 23.246], [2.735, 7.632, 24.717], [6.694, 5.885, 24.35], [5.231, 2.388, 22.957], [7.693, 2.362, 20.572], [5.224, 5.887, 22.963], [2.468, 9.364, 20.659], [2.705, 9.383, 22.761], [2.312, 5.914, 20.676], [10.347, 7.76, 19.353], [8.754, 5.884, 18.792], [1.447, 9.38, 24.342], [0.802, 5.933, 19.178], [7.957, 9.383, 22.762], [2.42, 2.38, 20.681], [0.293, 4.131, 24.776], [9.367, 0.632, 23.244], [6.697, 9.384, 24.344], [6.536, 4.092, 20.889], [5.664, 7.682, 12.163], [1.443, 5.88, 24.346], [9.05, 7.519, 21.01], [4.924, 0.75, 19.32], [8.508, 9.172, 16.192], [0.234, 0.606, 17.343], [6.769, 1.875, 16.679], [1.006, 6.301, 11.807], [6.738, 8.813, 15.841], [4.194, 9.793, 15.416], [3.999, 9.406, 19.315], [5.38, 4.799, 14.142], [3.246, 0.377, 13.907], [2.289, 1.978, 15.82], [10.107, 0.391, 12.987], [8.728, 1.735, 11.994], [8.264, 0.236, 16.912], [9.522, 8.116, 17.225], [1.049, 2.407, 19.146], [8.74, 5.162, 16.996], [10.259, 4.28, 17.214], [9.052, 9.487, 19.278], [3.758, 2.41, 19.13], [9.04, 2.367, 19.124], [5.263, 3.118, 14.304], [1.086, 9.343, 19.1], [6.155, 5.755, 19.07], [6.677, 0.834, 12.259], [0.805, 1.131, 15.747], [4.28, 9.115, 10.397]]}, "structure_after_r2SCAN": {"cell_angstrom": [10.5, 10.5, 30.0], "elements": "O Si O O Si O O O O O O O Si Si O O Si Si O O Si O O O O O O Si Si O Si Si O Si Si Si O Si O O O Si Si O O O O O Si Si O O Si Si O O O O O O Si O O O O Si O O O O Si O O O O Hf O O Hf O O O O O O O Hf O O O O O O Hf O O O O Hf O O O Hf Hf O O Hf Hf O O O O O O O O Hf O Hf O Hf Hf O Hf O Hf O Hf O Hf Hf O Hf O O Hf O Hf Hf O O Hf O Hf Mo O Tm O O O O O Tm O Tm O O O O Mo O O O O Mo O O Tm Mo O", "tags": "11101010001001110000010010011111101100010101111100010010000101001011001012222211221111222121212211221211112221111112122212222121211121212221121111111111111111111111111111", "positions_angstrom": [[2.584, 5.136, 10.189], [1.55, 7.822, 11.665], [10.386, 2.116, 10.121], [10.174, 3.996, 5.221], [4.846, 9.552, 16.405], [6.128, 1.006, 5.698], [5.875, 1.312, 10.32], [4.032, 7.667, 8.322], [0.287, 7.834, 7.536], [8.171, 8.088, 7.886], [1.414, 1.0, 11.954], [9.475, 1.37, 5.612], [5.433, 10.312, 6.593], [3.456, 3.931, 9.522], [9.665, 8.52, 9.897], [8.394, 9.803, 11.95], [9.619, 8.668, 8.286], [2.504, 10.096, 6.854], [2.319, 4.42, 5.599], [2.261, 8.677, 6.052], [0.765, 8.012, 5.992], [6.806, 7.09, 9.883], [1.303, 0.606, 6.481], [10.314, 9.224, 5.381], [6.584, 5.258, 11.75], [5.412, 8.695, 6.275], [7.575, 3.194, 5.522], [1.123, 4.985, 10.884], [4.475, 8.718, 11.938], [8.363, 7.213, 11.914], [6.847, 6.785, 11.462], [8.773, 2.166, 10.433], [10.415, 4.713, 9.822], [4.936, 7.294, 7.018], [6.268, 3.813, 11.095], [1.313, 2.27, 10.94], [6.409, 2.52, 7.825], [6.594, 1.3, 8.886], [6.242, 6.45, 7.465], [2.588, 2.563, 9.924], [8.523, 5.543, 8.444], [9.198, 8.52, 11.445], [10.264, 0.127, 6.265], [8.172, 1.157, 9.314], [1.148, 3.651, 11.812], [2.898, 8.365, 12.5], [4.977, 3.965, 10.091], [3.553, 2.284, 13.618], [9.132, 2.937, 5.929], [0.816, 5.0, 5.853], [6.099, 10.469, 8.076], [1.961, 7.982, 10.116], [6.217, 2.586, 6.2], [9.75, 4.507, 8.318], [6.844, 4.381, 16.781], [9.269, 3.171, 7.533], [0.504, 5.069, 7.451], [4.152, 6.164, 6.141], [0.719, 6.55, 5.288], [7.712, 3.447, 10.342], [3.755, 4.588, 6.372], [5.928, 2.895, 12.381], [2.544, 9.824, 8.446], [3.454, 4.271, 7.936], [0.23, 8.708, 12.171], [7.463, 6.754, 8.458], [5.207, 0.302, 17.461], [4.87, 10.071, 12.708], [3.888, 0.28, 6.452], [4.923, 3.544, 5.873], [3.201, 8.628, 9.291], [9.679, 10.195, 7.728], [0.509, 0.849, 20.693], [1.865, 2.634, 22.612], [9.639, 2.626, 22.807], [3.269, 7.875, 23.102], [1.897, 0.877, 24.563], [7.149, 0.878, 24.563], [9.6, 4.349, 19.247], [5.742, 8.068, 20.266], [9.633, 6.122, 22.811], [7.143, 4.377, 24.578], [0.48, 4.398, 20.787], [5.471, 2.697, 18.849], [0.473, 7.912, 20.808], [4.665, 2.954, 16.132], [8.516, 4.373, 23.102], [1.893, 4.374, 24.572], [-0.542, 0.871, 24.622], [1.099, 10.758, 14.647], [1.856, 6.12, 22.615], [7.893, 6.539, 15.383], [7.106, 6.12, 22.617], [6.775, 6.119, 20.436], [7.116, 2.636, 22.616], [9.64, 9.621, 22.803], [4.515, 8.231, 17.264], [2.998, 7.815, 20.925], [0.607, 2.625, 24.194], [7.146, 7.873, 24.568], [3.019, 4.354, 20.973], [4.704, 7.88, 24.632], [4.22, 4.337, 19.35], [9.633, 0.851, 19.175], [5.734, 0.726, 20.39], [8.23, 4.403, 20.802], [3.269, 4.377, 23.102], [5.858, 2.628, 24.199], [4.386, 9.625, 22.81], [3.025, 0.928, 20.955], [8.252, 0.963, 20.97], [2.856, 6.01, 18.971], [6.466, 1.892, 14.661], [9.639, 2.046, 14.631], [9.0, 9.536, 14.596], [-0.546, 7.874, 24.627], [4.097, 7.656, 19.077], [4.709, 0.877, 24.624], [8.521, 7.871, 23.099], [4.702, 4.377, 24.631], [6.97, 9.644, 20.584], [3.275, 0.878, 23.098], [1.894, 7.873, 24.569], [5.853, 6.126, 24.202], [4.39, 2.629, 22.809], [6.895, 2.595, 20.416], [4.382, 6.128, 22.816], [1.68, 9.608, 20.491], [1.863, 9.624, 22.614], [1.532, 6.155, 20.522], [9.545, 7.969, 19.279], [7.981, 6.186, 18.755], [0.606, 9.621, 24.194], [0.041, 6.173, 19.058], [7.115, 9.624, 22.615], [1.594, 2.627, 20.522], [-0.548, 4.372, 24.628], [8.526, 0.873, 23.097], [5.856, 9.625, 24.196], [5.715, 4.33, 20.769], [5.632, 7.629, 12.155], [0.602, 6.121, 24.198], [8.229, 7.782, 20.924], [4.149, 0.981, 19.148], [8.081, 9.254, 16.035], [-0.151, 0.924, 17.253], [6.514, 2.126, 16.847], [1.004, 6.309, 11.831], [6.294, 9.063, 15.667], [3.786, 10.05, 15.36], [3.192, 9.649, 19.095], [5.059, 4.758, 14.128], [2.986, 0.282, 13.564], [1.567, 2.874, 15.965], [9.992, 0.444, 13.002], [8.641, 1.769, 11.997], [7.937, 0.319, 16.755], [8.93, 8.101, 17.165], [0.166, 2.693, 19.053], [8.007, 5.665, 16.846], [9.497, 4.735, 17.054], [8.243, 9.691, 19.118], [2.947, 2.632, 18.988], [8.129, 2.513, 18.809], [4.986, 3.083, 14.358], [0.278, 9.549, 18.973], [5.361, 5.986, 18.956], [6.594, 0.879, 12.256], [0.461, 1.606, 15.715], [4.269, 9.107, 10.396]]}, "notes_on_the_results": {"known_limit": "Where our DFT code holds a lanthanide's 4f shell in the core, it uses pslibrary's PAW files with an added f projector. That projector was set by agreement with VASP, so a repeat in VASP isn't wholly independent. "}, "run_times": ["melt and quench of 2 cells with the learned potential PET-MAD, 64 runs (170 atoms): 2,460 to 6,256 s each on 4 vCPUs (AMD EPYC, Intel Xeon).", "r²SCAN relaxation in our DFT code, 127 runs (170 atoms): 142 to 1,276 s each on 16 vCPUs (AMD EPYC, Intel Xeon).", "HSE06 single point in our DFT code, 4 runs (170 atoms): 620 to 1,234 s each on 16 vCPUs (AMD EPYC, Intel Xeon)."]}